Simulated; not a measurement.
{"formula": "C15H16O4S", "space_group": "P-1", "property": "electric field gradients and quadrupole couplings", "method": {"name": "r²SCAN+rVV10", "program": "dft", "known_error": "In our tests on 74 crystals, 83 quadrupole couplings of various elements lay typically 10% from the measured ones, and within 25% four times in five, though small ones can be far off."}, "notes": ["The gradients are for atoms at rest. Vzz is the tensor's principal value of largest size. A coupling is the size of eQVzz/h, for the isotope's tabulated quadrupole moment Q (Stone, IAEA, INDC(NDS)-0833, 2021). A site's number counts its element's sites in the structure's order.", "Our tests had no ²H. Where water or a CH₃, NH₃ or NH₄ group turns, a measured coupling is an average, and can be far smaller.", "The remaining notes are on the crystal's structure and ground state.", "In a crystal of molecules, the gap in r²SCAN+rVV10 was typically 35 to 45% narrower than by G₀W₀ in our tests."], "caution": "Some of these results are doubtful; see the notes after them.", "values": {"sites": {"C1": {"Vzz_1e21_V_per_m2": 3.59, "asymmetry": 0.2}, "C2": {"Vzz_1e21_V_per_m2": 3.29, "asymmetry": 0.24}, "C3": {"Vzz_1e21_V_per_m2": 2.8, "asymmetry": 0.01}, "C4": {"Vzz_1e21_V_per_m2": 2.55, "asymmetry": 0.18}, "C5": {"Vzz_1e21_V_per_m2": 0.69, "asymmetry": 0.34}, "C6": {"Vzz_1e21_V_per_m2": 0.75, "asymmetry": 0.07}, "C7": {"Vzz_1e21_V_per_m2": -2.14, "asymmetry": 0.5}, "C8": {"Vzz_1e21_V_per_m2": 3.04, "asymmetry": 0.26}, "C9": {"Vzz_1e21_V_per_m2": 3.31, "asymmetry": 0.24}, "C10": {"Vzz_1e21_V_per_m2": 1.99, "asymmetry": 0.21}, "C11": {"Vzz_1e21_V_per_m2": 1.78, "asymmetry": 0.3}, "C12": {"Vzz_1e21_V_per_m2": 2.71, "asymmetry": 0.25}, "C13": {"Vzz_1e21_V_per_m2": -3.22, "asymmetry": 0.24}, "C14": {"Vzz_1e21_V_per_m2": 4.08, "asymmetry": 0.51}, "C15": {"Vzz_1e21_V_per_m2": 4.57, "asymmetry": 0.05}, "H1": {"Vzz_1e21_V_per_m2": 2.85, "asymmetry": 0.06, "isotope": "2H", "quadrupole_coupling_size_MHz": 0.197, "highest_NQR_line_MHz": 0.151}, "H2": {"Vzz_1e21_V_per_m2": 2.79, "asymmetry": 0.03, "isotope": "2H", "quadrupole_coupling_size_MHz": 0.193, "highest_NQR_line_MHz": 0.146}, "H3": {"Vzz_1e21_V_per_m2": 2.82, "asymmetry": 0.04, "isotope": "2H", "quadrupole_coupling_size_MHz": 0.195, "highest_NQR_line_MHz": 0.148}, "H4": {"Vzz_1e21_V_per_m2": 2.78, "asymmetry": 0.04, "isotope": "2H", "quadrupole_coupling_size_MHz": 0.192, "highest_NQR_line_MHz": 0.146}, "H5": {"Vzz_1e21_V_per_m2": 2.89, "asymmetry": 0.07, "isotope": "2H", "quadrupole_coupling_size_MHz": 0.199, "highest_NQR_line_MHz": 0.153}, "H6": {"Vzz_1e21_V_per_m2": 2.73, "asymmetry": 0.03, "isotope": "2H", "quadrupole_coupling_size_MHz": 0.189, "highest_NQR_line_MHz": 0.143}, "H7": {"Vzz_1e21_V_per_m2": 2.83, "asymmetry": 0.07, "isotope": "2H", "quadrupole_coupling_size_MHz": 0.196, "highest_NQR_line_MHz": 0.15}, "H8": {"Vzz_1e21_V_per_m2": 2.93, "asymmetry": 0.08, "isotope": "2H", "quadrupole_coupling_size_MHz": 0.202, "highest_NQR_line_MHz": 0.156}, "H9": {"Vzz_1e21_V_per_m2": 2.76, "asymmetry": 0.02, "isotope": "2H", "quadrupole_coupling_size_MHz": 0.191, "highest_NQR_line_MHz": 0.144}, "H10": {"Vzz_1e21_V_per_m2": 2.78, "asymmetry": 0.04, "isotope": "2H", "quadrupole_coupling_size_MHz": 0.192, "highest_NQR_line_MHz": 0.146}, "H11": {"Vzz_1e21_V_per_m2": 2.72, "asymmetry": 0.09, "isotope": "2H", "quadrupole_coupling_size_MHz": 0.188, "highest_NQR_line_MHz": 0.145}, "H12": {"Vzz_1e21_V_per_m2": 2.86, "asymmetry": 0.1, "isotope": "2H", "quadrupole_coupling_size_MHz": 0.197, "highest_NQR_line_MHz": 0.153}, "H13": {"Vzz_1e21_V_per_m2": 2.88, "asymmetry": 0.06, "isotope": "2H", "quadrupole_coupling_size_MHz": 0.199, "highest_NQR_line_MHz": 0.153}, "H14": {"Vzz_1e21_V_per_m2": 2.8, "asymmetry": 0.05, "isotope": "2H", "quadrupole_coupling_size_MHz": 0.193, "highest_NQR_line_MHz": 0.148}, "H15": {"Vzz_1e21_V_per_m2": 2.66, "asymmetry": 0.07, "isotope": "2H", "quadrupole_coupling_size_MHz": 0.184, "highest_NQR_line_MHz": 0.141}, "H16": {"Vzz_1e21_V_per_m2": 2.79, "asymmetry": 0.09, "isotope": "2H", "quadrupole_coupling_size_MHz": 0.193, "highest_NQR_line_MHz": 0.149}, "O1": {"Vzz_1e21_V_per_m2": 11.2, "asymmetry": 0.19, "Vzz_axis": "towards a neighbouring S", "isotope": "17O", "quadrupole_coupling_size_MHz": 6.96, "highest_NQR_line_MHz": 2.07}, "O2": {"Vzz_1e21_V_per_m2": 17.5, "asymmetry": 0.74, "Vzz_axis": "at 31° to its shortest bond (to C)", "isotope": "17O", "quadrupole_coupling_size_MHz": 10.8, "highest_NQR_line_MHz": 2.99}, "O3": {"Vzz_1e21_V_per_m2": 11.8, "asymmetry": 0.09, "Vzz_axis": "towards a neighbouring S", "isotope": "17O", "quadrupole_coupling_size_MHz": 7.28, "highest_NQR_line_MHz": 2.18}, "O4": {"Vzz_1e21_V_per_m2": -16.7, "asymmetry": 0.98, "isotope": "17O", "quadrupole_coupling_size_MHz": 10.4, "highest_NQR_line_MHz": 2.75}, "S": {"Vzz_1e21_V_per_m2": 7.79, "asymmetry": 0.12, "isotope": "33S", "quadrupole_coupling_size_MHz": 13.1, "highest_NQR_line_MHz": 6.55}}}, "structure": {"cell": {"a": 7.684, "b": 8.634, "c": 10.664, "alpha": 94.23, "beta": 96.93, "gamma": 108.01}, "sites": [["C", "2i", 0.0221, 0.2777, 0.0789], ["C", "2i", 0.0553, 0.5964, 0.7343], ["C", "2i", 0.0601, 0.3341, 0.2086], ["C", "2i", 0.1365, 0.7091, 0.9928], ["C", "2i", 0.1334, -0.0132, 0.3534], ["C", "2i", 0.1513, 0.2089, 0.017], ["C", "2i", 0.2105, 0.5823, 0.8087], ["C", "2i", 0.231, 0.8988, 0.4383], ["C", "2i", 0.2534, 0.6394, 0.9379], ["C", "2i", 0.2585, 0.7549, 0.3904], ["C", "2i", 0.2964, 0.961, 0.5655], ["C", "2i", 0.3464, 0.6715, 0.4688], ["C", "2i", 0.3866, 0.8796, 0.6451], ["C", "2i", 0.408, 0.7334, 0.595], ["C", "2i", 0.403, 0.0607, 0.826], ["H", "2i", 0.0248, 0.5523, 0.6338], ["H", "2i", -0.0012, 0.9028, 0.3077], ["H", "2i", 0.0767, 0.1177, -0.0636], ["H", "2i", 0.111, 0.0901, 0.4064], ["H", "2i", 0.1681, 0.7536, 0.0935], ["H", "2i", 0.2554, 0.3066, 0.9814], ["H", "2i", 0.1824, 0.3241, 0.2651], ["H", "2i", 0.2084, 0.7055, 0.2916], ["H", "2i", 0.214, 0.0331, 0.2784], ["H", "2i", 0.2264, 0.1535, 0.084], ["H", "2i", 0.2524, 0.0292, 0.8111], ["H", "2i", 0.279, 0.0751, 0.6012], ["H", "2i", 0.3654, 0.5576, 0.434], ["H", "2i", 0.3743, 0.627, 0.9942], ["H", "2i", 0.4648, 0.1755, 0.7877], ["H", "2i", 0.4535, 0.0735, 0.9273], ["O", "2i", 0.2527, 0.3773, 0.6329], ["O", "2i", 0.4554, 0.9304, 0.7693], ["O", "2i", 0.4842, 0.4598, 0.83], ["O", "2i", 0.4941, 0.6511, 0.678], ["S", "2i", 0.3586, 0.4985, 0.7363]], "relaxed_in": "r²SCAN+rVV10", "starting_structure": "a measured one from the Crystallography Open Database"}, "ground_state": {"method": "r²SCAN+rVV10", "program": "dft", "energy_above_hull_meV_per_atom": 205, "magnetic_order": "none"}, "notes_on_the_results": {"notes": ["By Löwdin's projections, O2's p orbital along the axis of Vzz holds 1.25 electrons, and the two across it 1.73 each on average; O3's p orbital along the axis of Vzz holds 1.45 electrons, and the two across it 1.75 each on average; O4's p orbital along the axis of Vzz holds 1.87 electrons, and the two across it 1.47 each on average. These counts move charge from anions to cations, so they compare only between sites with like neighbours, and to about 0.03 electron. In our tests such counts followed large changes of a gradient, but not always those of about 10%.", "Where the asymmetry is near 1, Vzz's sign and axis say little.", "The remaining notes are on the crystal's structure and ground state.", "Its volume ends 9% smaller than in the measured structure from which it began. The calculation leaves out thermal and zero-point expansion."]}, "run_times": {"this_property": ["r²SCAN+rVV10 single point with electric field gradients (72 atoms, 60 k-points): 49 s on 16 vCPUs (Intel Xeon).", "r²SCAN+rVV10 single point (72 atoms, 60 k-points): 42 s on 16 vCPUs (AMD EPYC).", "Together these used 24 vCPU-minutes."]}}